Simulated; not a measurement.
{"formula": "WOF3", "space_group": "P2_12_12_1", "property": "Bader charges", "method": {"name": "r²SCAN+U (U = 3 eV on W), with Bader's analysis of the density", "program": "our DFT code", "known_error": "In our tests on over 100 crystals, our DFT code's and VASP's mean charges of an element differed by 0.01 e in the median, and by about 0.3 e at most, in perchlorates, where our DFT code's match a calculation with all the electrons."}, "notes": ["Sites are numbered by element in the order of the structure's list, and are given only where an element's atoms differ by 0.05 e or more.", "A Bader charge is not an oxidation state: in a salt it's usually smaller, and in an alloy it also counts how the atoms share the space.", "Our own script averages the atoms' charges, and gives any maximum of the density on a bond between two like atoms of a non-metal or metalloid to those atoms.", "The values leave out spin–orbit coupling.", "The remaining notes are on the crystal's structure and ground state.", "The gap in r²SCAN+U may be too narrow, but a U on Mo or W can also open a gap in a crystal that is really a metal.", "The magnetic orders were compared without spin–orbit coupling, which is strong on W, and can change which is lowest.", "r²SCAN+U can choose the wrong magnetic order, or give one to a crystal that really has none.", "A U can give moments to a compound with one d electron that really has none, as it does the metal SrVO₃, and VO₂, whose ions really pair."], "values": {"mean_charges_e": {"W": 3.08, "O": -1.08, "F": -0.67}, "charges_of_unlike_sites_e": {"F1": -0.64, "F2": -0.73, "F3": -0.64}, "mean_basin_volumes_Å3": {"W": 9.7, "O": 14.0, "F": 13.9}}, "structure": {"cell": {"a": 5.103, "b": 5.555, "c": 9.226}, "sites": [["W", "4a", 0.1521, 0.1272, 0.1424], ["O", "4a", 0.0152, 0.3785, 0.2418], ["F", "4a", 0.0286, 0.8982, 0.7407], ["F", "4a", 0.1712, 0.6448, 0.4978], ["F", "4a", 0.2394, 0.1052, 0.5097]], "relaxed_in": "r²SCAN+U (U = 3 eV on W)", "starting_structure": "a calculated one from the Materials Project"}, "ground_state": {"method": "r²SCAN+U", "program": "our DFT code", "energy_above_hull_meV_per_atom": 0, "magnetic_order": "antiferromagnetic"}, "run_times": {"this_property": ["Our DFT code, r²SCAN+U single point with Bader charges (20 atoms, 168 k-points, spin-polarised): 65 s on 16 vCPUs (AMD EPYC)."]}}